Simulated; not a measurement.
{"formula": "Ca2GaGeN", "space_group": "P2_1/m", "property": "band gap", "method": {"name": "HSE06, without phonons or spin–orbit coupling, but for the values that name the coupling", "program": "dft"}, "notes": ["HSE06's band edges were sought on its k-mesh, at points where the ground state's bands lie at or near their edges, and where its own levels pointed to a narrower gap. So a place that symmetry doesn't fix is usually taken from those bands, and is only rough.", "Coordinates of k are in the reciprocal axes of the conventional cell."], "structure": {"cell": {"a": 6.644, "b": 3.91, "c": 8.175, "beta": 108.13}, "sites": [["Ca", "2e", 0.1799, 0.25, 0.3725], ["Ca", "2e", 0.1942, 0.25, 0.9673], ["Ga", "2e", 0.5327, 0.25, 0.7516], ["Ge", "2e", 0.6879, 0.25, 0.3017], ["N", "2e", 0.8307, 0.25, 0.8303]], "relaxed_in": "r²SCAN", "starting_structure": "a calculated one, made by putting other elements into a structure from the Materials Project or the Crystallography Open Database and relaxing it with the learned potential PET-OMat"}, "values": {"band_gap_eV": 0.41, "gap_type": "indirect", "valence_top_at": "Γ", "conduction_bottom_at": "near k = (0.37, 0.5, −0.37)", "least_direct_gap_eV": 1.3, "least_direct_gap_at": "Γ", "band_gap_with_spin_orbit_eV": 0.41}, "ground_state": {"method": "r²SCAN", "program": "dft", "energy_above_hull_meV_per_atom": 0, "band_gap_eV": 0.11, "magnetic_order": "none"}, "notes_on_the_results": {"notes": ["Spin–orbit coupling doesn't change the gap in r²SCAN on this structure, and so is taken not to change HSE06's."], "on_the_method": {"known_error": "In our tests on 27 semiconductors to which it gave under 1 eV, HSE06 missed the measured gap by 0.2 eV on average."}}, "run_times": {"this_property": ["HSE06 single point with band energies (10 atoms, 72 k-points, bands at 8 k-points): 27 s on 16 vCPUs (AMD EPYC).", "r²SCAN+SOC single point with band energies (10 atoms, 72 k-points, with a search for the band edges over many further k-points): 13 s on 16 vCPUs (AMD EPYC).", "Together these used 11 vCPU-minutes.", "Of these, the runs added for a study of the band edges with spin–orbit coupling (methods run: r²SCAN+SOC) used 3.5 vCPU-minutes.", "A calculation may also rest on runs that weren't added for it."]}}